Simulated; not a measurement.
{"formula": "Lu(CH3ON)2(HCO2)3", "space_group": "C2", "property": "effective masses", "method": {"name": "r²SCAN without spin–orbit coupling or phonons, as the bare bands' conductivity masses, averaged over each edge's carriers at 300 K", "program": "The DFT code and BoltzTraP2 26.3.1"}, "notes": ["A carrier's mass is the harmonic mean over directions.", "The distance to the next band is the least at one k-point, among the states within 0.1 eV of the edge.", "r²SCAN puts lutetium's filled 4f level too high, so it may form the valence top here or mix into it, where a real crystal's doesn't.", "Values are capped at 50 mₑ. A heavier mass is only rough, and the interpolation's noise can make it far too light.", "Coordinates of k are in the reciprocal axes of the conventional cell.", "The remaining notes are on the crystal's structure and ground state.", "Another structure of this formula may hold other molecules, as an isomer does, and then isn't a form of the same compound.", "The gap in r²SCAN is typically 20 to 30% too narrow, by our tests."], "caution": "Some of these results are doubtful; see the notes after them.", "structure": {"cell": {"a": 11.142, "b": 7.02, "c": 6.472, "beta": 108.87}, "sites": [["N", "4c", 0.151, 0, 0.9665], ["H", "2a", 0, 0.3938, 0], ["H", "4c", 0.0089, 0.0236, 0.6787], ["H", "4c", 0.1245, 0.8623, 0.9706], ["H", "4c", 0.1867, 0.8456, 0.3822], ["H", "4c", 0.2208, 0.0586, 0.094], ["Lu", "2b", 0, 0.4818, 0.5], ["C", "2a", 0, 0.5492, 0], ["C", "4c", 0.0873, 0.1008, 0.7954], ["C", "4c", 0.2378, 0.7782, 0.5399], ["O", "4c", 0.0037, 0.6335, 0.83], ["O", "4c", 0.111, 0.2695, 0.7627], ["O", "4c", 0.1478, 0.3156, 0.3708], ["O", "4c", 0.1743, 0.6672, 0.6187]], "relaxed_in": "r²SCAN", "starting_structure": "a measured one from the Crystallography Open Database"}, "values": {"electron_mass_mₑ": 9.6, "electron_masses_by_direction_mₑ": {"along b": 3.7, "at 5° from the normal to the ab plane": 35, "at 5° from a": "over 50"}, "electron_density_of_states_mass_mₑ": 14, "effective_density_of_conduction_states_at_300_K_per_cm3": 1.3e+21, "conduction_bottom_at": "near k = (0.02, 0.52, 0.49)", "distance_to_the_next_conduction_band_eV": 0.11, "hole_mass_mₑ": 4.0, "hole_masses_by_direction_mₑ": {"at 14° from the normal to the ab plane": 2.0, "along b": 6.3, "at 14° from a": 9.9}, "hole_density_of_states_mass_mₑ": 4.3, "effective_density_of_valence_states_at_300_K_per_cm3": 2.3e+20, "valence_top_at": "zone-boundary point k = (1, 0, −0.5)", "distance_to_the_next_valence_band_eV": 0.12}, "ground_state": {"method": "r²SCAN", "program": "dft", "energy_above_hull_meV_per_atom": 119, "magnetic_order": "none"}, "notes_on_the_results": {"notes": ["Electrons, whose edge lies at a point near k = (0.02, 0.52, 0.49): 3.70 mₑ along b, 35.1 at 5° from the normal to the ab plane and 68 at 5° from a, with a harmonic mean of 9.56. Their density-of-states mass, with all bands and valleys, is 13.7 mₑ. At the edge's own wavevector, the next band lies 0.35 eV higher. Among the states within 0.1 eV of the edge, that vertical distance falls to about 0.11 eV.", "The remaining notes are on the crystal's structure and ground state.", "Another structure of this formula, a measured one (COD 4512642) in space group C222_1, lies 7 meV per atom below the crystal."], "on_the_method": {"known_error": "We have no test on bands as narrow as its electrons' and holes', whose masses depend strongly on the functional, and whose real carriers often hop as small polarons."}}, "run_times": {"this_property": ["r²SCAN single point with band energies, 4 runs (25 atoms, 48 k-points): from 13 s (bands at 76 k-points) to 25 s (bands at 320 k-points) on 16 vCPUs (AMD EPYC), summing to 82 s.", "r²SCAN single point with band energies (25 atoms, 48 k-points, bands at 1 k-point): 13 s on 4 vCPUs (AMD EPYC).", "BoltzTraP2, band interpolation and Boltzmann transport (25 atoms, 7 bands, 331 irreducible k-points): 4 s on 4 vCPUs (AMD EPYC).", "Together these used 23 vCPU-minutes."]}}